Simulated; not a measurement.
{"formula": "Ra2MnNpO6", "space_group": "Fm-3m", "property": "magnetic ground state among collinear orders", "method": {"name": "r²SCAN+U (U = 1.7 eV on Mn and 1 eV on Np)", "program": "dft", "known_error": "On oxides and halides with a U in our tests, it told rightly whether a magnet has a net moment or is an antiferromagnet in 158 of 184, missed measured ordered moments by 0.3 μB on average, and gave an order to 10 of 11 that really have none."}, "notes": ["The moments are spins alone, and a site's is that within a sphere whose radius is about 0.4 of its atom's shortest bond.", "The values with spin–orbit coupling rest on a further run, with no atom moved and the spins started along c. All the others leave it out. A small change in an actinide's spin doesn't show that the coupling matters little.", "Nearly all the compounds of Ra from which the hull is built are copies of like elements' compounds, so a missing competing phase is likelier than usual.", "The moments on neptunium are the spins alone, without the orbital moment, which opposes the spin and is usually as large or larger. The real moments on neptunium, and their order, may be quite different, or they may vanish.", "In our tests on oxides, the gap in r²SCAN with a U missed measured ones by 0.5 eV on average, and was about as often too wide as too narrow."], "caution": "Some of these results are doubtful; see the notes after them.", "structure": {"cell": {"a": 8.529}, "sites": [["Ra", "8c", 0.25, 0.25, 0.25], ["Mn", "4a", 0, 0, 0], ["Np", "4b", 0.5, 0.5, 0.5], ["O", "24e", 0.2552, 0, 0]], "relaxed_in": "r²SCAN+U (U = 1.7 eV on Mn and 1 eV on Np)", "starting_structure": "a guess, made by putting other elements into another crystal's structure, with its cell estimated from like compounds, by learned potentials and a fit to DFT's volumes"}, "values": {"magnetic_order": "ferromagnetic", "kind_of_order_is_decided_in_this_method": true, "net_moment_μB_per_formula_unit": 6.0, "magnetisation_T": 0.45, "site_moments_μB": {"Mn": 4.14, "Np": 1.37, "O": -0.05}, "with_spin_orbit": {"sizes_of_spin_moments_μB": {"Mn": 4.14, "Np": 1.26}, "net_spin_moment_μB_per_formula_unit": 5.93}, "without_it_on_the_same_k_points": {"sizes_of_spin_moments_μB": {"Mn": 4.14, "Np": 1.36}, "net_spin_moment_μB_per_formula_unit": 6.0}, "list_of_orders": [{"order": "parallel spins", "energy_meV_per_magnetic_atom": 0}, {"order": "spins opposed in 1/4 of the Mn–Np pairs at 4.26 Å", "energy_meV_per_magnetic_atom": 35}, {"order": "spins opposed in 1/3 of the Mn–Np pairs at 4.26 Å", "energy_meV_per_magnetic_atom": 40}, {"order": "spins opposed in half of the Mn–Np pairs at 4.26 Å", "energy_meV_per_magnetic_atom": 69}, {"order": "Mn opposed to Np (spins opposed in all of the Mn–Np pairs at 4.26 Å) (0.8 μB on Np)", "energy_meV_per_magnetic_atom": 129}]}, "ground_state": {"method": "r²SCAN+U", "program": "dft", "energy_above_hull_meV_per_atom": 0}, "notes_on_the_results": {"notes": ["By their coarse meshes of k-points, the list's energies can be several meV off.", "The pairs that O bridges at over 140° are Mn–O–Np at 4.26 Å (180°).", "This is the lowest state found from seven collinear starts. The list's distances and energies, per Mn or Np atom, are from rougher runs with fewer k-points, on the structure relaxed from parallel spins. With the two compared states relaxed and with the full k-points, the best other state of short period (spins opposed in 1/3 of the pairs at 4.26 Å) lies 39 meV per Mn or Np atom higher. An order that turns over less often, as with two layers up and two down, or unevenly, as with one spin in four, lies closer to parallel spins, at +32 meV per Mn or Np atom with the full k-points, but isn't counted as the best other state. The list leaves out further states, from +84 up.", "The electrons with a U may settle in several states, and this is the lowest that a search found in this cell."]}}